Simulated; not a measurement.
{"material": "amorphous Al₇₃Nb₂₇ oxide", "nominal_atomic_percent": {"Al": 26.35, "Nb": 9.75, "O": 63.9}, "how_its_cells_were_made": "The learned potential PET-MAD-S 1.6 cooled 6 melts of about 100 atoms (starting temperature 3200 to 3800 K) at 70 to 85 K/ps, with its pressure corrected to DFT's, to 45% of their starting temperature, and then to 300 K in a few ps. VASP, in r²SCAN+rVV10 without spin, then relaxed each glass's atoms and volume at 0 K. Springs kept the hot anions from pairing. So fast a quench leaves more disorder than a real glass has, and the composition may really crystallise or unmix.", "cell": "Number 2 of 6. One cell's values scatter about the glass's.", "atoms_in_the_cell": {"Al": 26, "Nb": 10, "O": 64}, "structure": {"method": "A learned potential's quench, last relaxed in r²SCAN+rVV10 by our DFT code.", "cubic_cell_side_angstrom": 10.537, "positions_angstrom": {"Al": [[9.25, 6.61, 0.93], [9.67, 8.12, 3.69], [9.8, 2.66, 8.8], [6.08, 6.86, 7.47], [4.71, 0.37, 1.31], [8.21, 2.46, 5.1], [8.14, 4.89, 6.97], [3.42, 5.43, 7.44], [3.33, 6.53, 0.02], [9.89, 10.37, 8.78], [7.82, 2.01, 1.86], [1.31, 5.94, 2.68], [7.5, 4.6, 9.78], [6.01, 5.39, 1.42], [0.18, 5.52, 8.76], [2.4, 10.44, 2.6], [1.5, 8.43, 4.66], [0.91, 2.65, 3.11], [0.34, 0.7, 4.99], [5.16, 2.97, 6.42], [7.26, 1.9, 8.07], [4.66, 3.84, 9.33], [8.78, 9.62, 1.16], [4.09, 8.1, 3.14], [9.48, 4.84, 3.83], [10.01, 3.71, 1.07]], "Nb": [[3.65, 4.62, 3.8], [4.73, 0.48, 8.17], [7.79, 9.78, 6.12], [2.01, 1.74, 10.3], [2.27, 9.44, 7.37], [5.59, 1.57, 3.79], [0.79, 4.25, 6.13], [1.05, 8.35, 10.52], [6.99, 7.02, 4.48], [5.63, 8.5, 0.08]], "O": [[4.85, 3.19, 4.69], [5.89, 7.89, 8.97], [9.8, 5.5, 7.25], [3.31, 6.45, 3.43], [4.04, 0.78, 3.14], [2.79, 4.57, 5.69], [5.17, 10.35, 10.17], [4.47, 6.66, 6.89], [6.93, 8.17, 6.49], [5.46, 8.01, 4.16], [3.72, 5.42, 9.33], [0.45, 1.31, 9.31], [3.17, 3.02, 9.86], [9.76, 9.46, 10.28], [0.84, 2.61, 4.95], [2.8, 8.06, 9.75], [8.77, 0.59, 1.89], [7.34, 2.56, 3.54], [1.43, 9.42, 1.37], [7.73, 5.86, 0.54], [7.22, 8.88, 0.83], [8.9, 6.51, 4.05], [8.71, 1.2, 8.78], [6.68, 0.21, 7.47], [10.32, 6.8, 9.99], [2.81, 9.14, 3.76], [1.53, 0.18, 6.3], [1.93, 6.6, 1.08], [4.17, 9.42, 7.31], [10.34, 4.11, 9.82], [2.92, 0.52, 8.87], [4.6, 4.07, 7.57], [4.32, 1.47, 6.66], [0.9, 9.27, 8.71], [10.2, 5.41, 1.87], [6.9, 5.72, 5.88], [9.19, 9.62, 7.28], [1.89, 7.99, 6.29], [9.42, 8.1, 1.88], [6.66, 5.96, 2.98], [3.0, 0.79, 1.05], [5.69, 2.18, 8.88], [0.91, 2.59, 1.18], [0.06, 9.44, 4.57], [8.09, 8.78, 4.36], [6.39, 0.36, 4.82], [4.8, 4.36, 2.38], [0.56, 5.18, 4.44], [4.89, 6.78, 0.91], [2.1, 4.11, 2.87], [9.76, 3.28, 2.91], [1.64, 5.3, 7.77], [9.09, 0.98, 5.38], [6.08, 1.38, 1.81], [6.93, 2.65, 6.39], [0.17, 2.98, 7.34], [7.18, 5.69, 8.33], [1.19, 0.91, 3.33], [8.33, 3.21, 0.65], [4.46, 9.16, 1.73], [5.9, 4.29, 10.49], [0.79, 7.4, 3.47], [8.18, 3.53, 8.41], [8.94, 4.04, 5.4]]}}, "density": {"method": "The volume that VASP's r²SCAN+rVV10 gave after the learned potential's quench.", "known_error": "It was 4% from the measured density (root mean square) in 45 oxide glasses and dense films.", "g_per_cm3": 3.77}, "thermal_conductivity": {"method": "Calculated by the harmonic theory of Allen and Feldman, in r²SCAN+rVV10 without spin, by our plane-wave PAW DFT code. That relaxed the cell's atoms again at its volume, to 0.003 eV/Å, and found its force constants by perturbation theory, at 500 eV and Γ. They were interpolated to 4×4×4 wavevectors, with the long-ranged forces of the Born charges. A mode's diffusivity sums its couplings to the others by the heat flux, and we gave that sum's delta function a Gaussian's standard deviation of 1.4 meV, which is four spacings of the lower half of the modes. The modes have Bose–Einstein statistics, and the structure is frozen at every temperature. Anharmonicity, the long free paths of sound waves, any electrons' heat and a film's interfaces are left out.", "known_error": "It usually reads low, and it failed its check on films. For about 55 bulk oxide glasses at room temperature, it gave a median 0.8 of the measured value, and 0.65 to 1.1 for eight in ten. About a quarter of those were measured as diffusivities, which we multiplied by our own heat capacities. For 19 oxide and nitride films the median was 0.8 too, but that range was 0.5 to 1.6, and it predicted the changes between one laboratory's films no better than assuming none. In–Zn and In–Ga–Zn oxides read 0.45 to 0.75, and no oxide of Hf or Zr could be checked. Other temperatures are nearly unchecked, and the cold values can be much lower still, as Si₃N₄'s was at 100 K.", "at_300_k_w_per_m_k": 1.17, "along_x_y_and_z_at_300_k_w_per_m_k": [1.22, 1.08, 1.2], "by_temperature_w_per_m_k": {"100 K": 0.497, "150 K": 0.746, "200 K": 0.932, "250 K": 1.07, "300 K": 1.17, "400 K": 1.3, "500 K": 1.37, "600 K": 1.42}}, "dielectric_response": {"method": "Perturbation theory in r²SCAN+rVV10 by our DFT code, on a shifted 2×2×2 mesh, with the ions' part from the harmonic modes at Γ. One soft mode can dominate that part in a cell.", "known_error": "These weren't themselves checked against measurements. In 356 oxide cells both constants were a median 2% above those of a method in VASP, whose static constant erred by about 25% against measured oxides. That one was 1.6 to 1.8 times too high for five of nine films with much La or Zr, and only 0.4 to 0.6 of the four highest measured constants, those of Nb₂O₅, SrTa₂O₆, LaLuO₃ and a bismuth borate.", "electronic_dielectric_constant": 3.47, "static_dielectric_constant": 12.7, "mean_born_charges_e": {"Al": 3.03, "Nb": 5.16, "O": -2.04}}, "run_times": ["r²SCAN+rVV10 relaxation, perturbation theory with a field and Allen–Feldman sums in our DFT code (100 atoms): 340 s on 16 vCPUs (AMD EPYC)."]}